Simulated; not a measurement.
{"formula": "Cu6ZnAl2", "space_group": "C2/c", "property": "orbital make-up of the electronic states", "method": {"name": "r²SCAN, with Löwdin's projections of the states", "program": "our DFT code", "known_error": "In our tests on 61 crystals, our DFT code and VASP agreed within 0.05 eV on a centre and 1 point on a share nine times in ten, but another choice of orbitals often changes a share by 10 to 60% of itself, and typically moves a centre by 0.1 eV, or by 0.3 for an early metal's d and 0.7 for a metal's p."}, "notes": ["Our DFT code projects the states on free atoms' orbitals, made orthogonal by Löwdin's method, and our own script averages over energy, so counts and shares are approximate.", "A shell's centre is the mean energy of the middle 80% of its filled states, over all its element's atoms, and its marks are the means around their 10% and 90% points. Its count includes its share of the bonds, so a formally empty shell has one too.", "In our tests against measurement (in arXiv:1505.05245 and arXiv:2007.11150), r²SCAN put the d states of Zn and Cd 1.6 to 3.2 eV too high.", "Energies are from the Fermi level, and states are counted down to −12 eV, or −17 for Zn 3d and Al 3p. A shell may have gaps between its marks, so its centre is a mean and needn't be a level. Weight in a distant band can pull a mark far out, and the centre too.", "Densities of states are of both spins, and are converged to about 5%, except beside narrow peaks and in dips. Those at the Fermi level are averaged over about 0.1 eV, so beside a steep edge they take in its tail."], "caution": "Some of these results are doubtful; see the notes after them.", "values": {"filled_shells": {"Cu 3d": {"electrons_per_atom": 9.8, "centre_eV": -3.67, "lower_mark_eV": -4.9, "upper_mark_eV": -2.6}, "Zn 3d": {"electrons_per_atom": 10.0, "centre_eV": -7.83, "lower_mark_eV": -8.0, "upper_mark_eV": -7.1}, "Al 3p": {"electrons_per_atom": 2.8, "centre_eV": -4.32, "lower_mark_eV": -8.1, "upper_mark_eV": -0.8}}, "states_at_the_fermi_level_per_eV_per_atom": 0.22, "mean_states_per_eV_per_atom_in_ranges_from_the_fermi_level": {"−1.5 to 0 eV": 0.25, "−0.3 to 0 eV": 0.23, "0 to 0.3 eV": 0.23, "0 to 1.5 eV": 0.23}, "shares_at_the_fermi_level_percent": {"Al 3p": 30, "Cu 3d": 19, "the rest": 50}, "states_at_the_fermi_level_per_eV_per_atom_of_its_element": {"Cu 3d": 0.065, "Zn 3d": 0.007, "Al 3p": 0.3}}, "structure": {"cell": {"a": 11.846, "b": 8.614, "c": 4.395, "beta": 97.91}, "sites": [["Cu", "8f", 0.0551, 0.1254, 0.03], ["Cu", "8f", 0.1113, 0.3748, 0.3079], ["Cu", "8f", 0.2216, 0.3757, 0.8665], ["Zn", "4e", 0, 0.6243, 0.25], ["Al", "8f", 0.167, 0.1253, 0.5819]], "relaxed_in": "r²SCAN", "starting_structure": "a calculated one from the Alexandria database"}, "ground_state": {"method": "r²SCAN", "program": "our DFT code", "energy_above_hull_meV_per_atom": 52, "magnetic_order": "none"}, "notes_on_the_results": {"notes": ["Within 1.5 eV of the Fermi level the density of states, per eV and atom and averaged over about 0.1 eV, is highest (0.32) at the lower end of that range. Within 1.5 eV of the Fermi level it is lowest (0.20) at +0.95 eV.", "The rest of the states lies in shells that aren't named, such as most elements' outer s, or in no orbital, as between the atoms. At the Fermi level it is so large that the named shells are a poor description. Most metals' empty p shells aren't projected on, so their neighbours' counts and shares take in part of that weight."]}, "run_times": {"this_property": ["Our DFT code, r²SCAN single point with density of states (18 atoms, 200 k-points, 1,500-point k-mesh for the density of states): 3.0 min on 16 vCPUs (Intel Xeon)."]}}